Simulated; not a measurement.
{"formula": "Bi2O3", "space_group": "Pccn", "property": "lattice thermal conductivity", "of": {"temperature_K": 600}, "method": {"name": "the phonons' Boltzmann equation with three-phonon, four-phonon and isotope scattering, and wave-like tunnelling between branches, on forces from r²SCAN", "program": "The DFT code, phono3py 4.13 and FourPhonon 1.3, with our own scripts for the force constants", "known_error": "In our tests near 300 K, some in PBEsol, crystals that were too anharmonic for this method or had imaginary modes came out at 0.3 to 4 times the measured value."}, "notes": ["An element's sites are numbered in the order in which the structure lists them.", "Wavevectors q are in the reciprocal axes of the conventional cell.", "The vibrations are calculated without spin–orbit coupling, which can shift them with such heavy atoms."], "caution": "Some of these results are doubtful; see the notes after them.", "structure": {"cell": {"a": 5.118, "b": 12.689, "c": 5.602}, "sites": [["Bi", "8e", 0.0418, 0.1261, 0.1823], ["O", "4c", 0.25, 0.25, 0.4902], ["O", "8e", 0.1256, 0.0575, 0.8343]], "relaxed_in": "r²SCAN", "starting_structure": "a measured one from the Crystallography Open Database"}, "values": {"conductivity_W_per_m_K": null}, "ground_state": {"method": "r²SCAN", "program": "dft", "energy_above_hull_meV_per_atom": 0, "magnetic_order": "none"}, "notes_on_the_results": {"notes": ["The conductivity isn't settled, since at 600 K the calculated widths of its phonons are on average 9.9% of their frequencies, and we trust this perturbation theory only up to 8%. The fitted force constants give no imaginary phonon.", "The solution itself came to 1.09 W/(m K), as a mean over directions. That and the figures below may be far off, and count as no values. In our tests, crystals that were too anharmonic mostly came out at 0.4 to 0.9 times their measured conductivities, but CuI at 4 times. The force constants were fitted to the forces in 70 randomly displaced supercells, with Born charges found by perturbation theory with r²SCAN.", "By direction, the solution came to 0.64 W/(m K) along a, 1.70 along b and 0.93 along c.", "The heat capacity is 2.17 MJ/(m³ K). In displacements as large as classical thermal motion's, the cubic forces are 22% of the harmonic ones. The strongest bonds set that figure, which says little of a loosely held atom. Over all the modes, most of which carry little heat, the phonons' widths are on average 9.9% of their frequencies. Four-phonon collisions make 21% of the scattering of those that carry the heat.", "Half of the heat is carried by phonons below 34 cm⁻¹, and nine tenths below 406, in a spectrum that reaches 618. Half is carried by free paths of over 4.4 nm, in modes that hold 1.7% of the heat capacity. Half is carried by phonons that are faster than 1.6 km/s, and half by those that live longer than 3.3 ps. These medians follow whichever modes still carry the heat, so more scattering can raise them. Those figures are of the mean over directions. In the worst one, half of the heat is carried by modes that hold 0.64% of the heat capacity, and the carriers' velocities have a median component that way of 0.88 km/s, and their lifetimes a median of 4.6 ps. In the best, those are 1.2%, 1.4 km/s and 3.0 ps.", "By frequency, in steps of 100 cm⁻¹ from zero, the shares of the heat are 72, 8, 4, 5, 5 and 5%. By branch, counted from the lowest at each wavevector, the first 6 carry 21, 17, 14, 4, 4 and 1%, and the other 54 together 37%.", "These are the 8 modes with the largest shares of the heat on this mesh of 405 wavevectors, each with its number of equivalent wavevectors, its frequency, speed and lifetime, and their joint share: branch 1 at q = (0, 1/5, 0), ×2, 10 cm⁻¹, 1.9 km/s, 53 ps, 2.4%; branch 2 at q = (0, 1/5, 1/9), ×4, 19 cm⁻¹, 2.1 km/s, 16 ps, 2.1%; branch 2 at q = (1/9, 1/5, 0), ×4, 14 cm⁻¹, 1.6 km/s, 24 ps, 1.9%; branch 1 at q = (1/9, 1/5, 1/9), ×8, 15 cm⁻¹, 1.5 km/s, 17 ps, 1.8%; branch 3 at q = (0, 0, 1/9), ×2, 20 cm⁻¹, 2.9 km/s, 12 ps, 1.8%; branch 2 at q = (1/9, 0, 0), ×2, 12 cm⁻¹, 1.6 km/s, 35 ps, 1.7%; branch 1 at q = (0, 1/5, 1/9), ×4, 14 cm⁻¹, 1.8 km/s, 20 ps, 1.7%; branch 3 at q = (1/9, 1/5, 1/9), ×8, 29 cm⁻¹, 2.5 km/s, 5.2 ps, 1.6%. The modes nearest Γ also stand for the longer waves that the mesh misses, so their shares, and those of the lowest frequencies, depend on the mesh. The four-phonon rates are sampled at random, so the lifetime and share of a mode that is scattered mostly that way can be far off.", "It would be 16% higher without four-phonon scattering, the same with one isotope of each element, and the same by relaxation times. Tunnelling between modes gives 42% of it, or 0.45 W/(m K), which is left out of the shares of the heat above. Our own correction for the longest sound waves, which phono3py's mesh samples poorly, gives 7% of the conductivity. In grains of 100 nm, whose walls scatter every phonon, it is 1.01 W/(m K), or 93% as much. Of the heat in those grains, tunnelling aside, half is carried below 40 cm⁻¹ and nine tenths below 421, and the lowest three branches carry 47%. With the bulk crystal's tunnelling, the conductivity within such a grain is 0.58 W/(m K) along a, 1.58 along b and 0.86 along c. Tunnelling isn't calculated again for the mean values without four-phonon scattering, with one isotope of each element and in grains, but is held at 0.45 W/(m K).", "By the fitted force constants, the lowest optical mode at Γ is 32 cm⁻¹, with 84% of its kinetic energy on Bi and 16% on O (16% on O2); and the lowest mode of the waves that double the cell, at q = (0, 1/2, 0), is 23 cm⁻¹, moving the atoms mostly along a, with 88% of its kinetic energy on Bi and 12% on O. Under 40 cm⁻¹ the fit can be off by tens of cm⁻¹, and can hide a weak instability.", "At 600 K its phonons are strongly damped. Heat then also shifts their frequencies, which is left out, and can change the value by a third or more.", "A separate calculation of its harmonic spectrum, by frozen waves, found no imaginary mode at its own wavevectors.", "The remaining notes are on the crystal's structure and ground state.", "Without spin–orbit coupling, a wide gap in r²SCAN of an oxide of Bi is typically within about 10% of the measured edge of absorption."]}, "run_times": {"this_property": ["Drawing of randomly displaced supercells: 2 s on 4 vCPUs (Intel Xeon).", "r²SCAN single point, 40 runs: from 13 s (60 atoms, 2 k-points) to 32 s (80 atoms, 2 k-points) on 4 vCPUs (AMD EPYC), summing to 15 min.", "r²SCAN single point, 34 runs: from 11 s (80 atoms, 3 k-points) to 38 s (100 atoms, 2×2×2 k-mesh) on 16 vCPUs (AMD EPYC), summing to 9.5 min.", "r²SCAN DFPT permittivity and Born charges with their ground state (20 atoms, 48 k-points, further k-points of its own for the field's response): 35 s on 16 vCPUs (AMD EPYC).", "phono3py and FourPhonon, phonon Boltzmann transport with three-phonon scattering and randomly sampled four-phonon processes, after a fit of force constants to given forces (20 atoms, 405 three-phonon q-points): 5.2 min on 16 vCPUs (AMD EPYC).", "Together these used 5.1 vCPU-hours."]}}